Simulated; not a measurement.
{"formula": "Y3Ni2Si3", "space_group": "Cmcm", "property": "orbital make-up of the electronic states", "method": {"name": "r²SCAN, with Löwdin's projections of the states", "program": "our DFT code", "known_error": "In our tests on 61 crystals, our DFT code and VASP agreed within 0.05 eV on a centre and 1 point on a share nine times in ten, but another choice of orbitals often changes a share by 10 to 60% of itself, and typically moves a centre by 0.1 eV, or by 0.3 for an early metal's d and 0.7 for a metal's p."}, "notes": ["Our DFT code projects the states on free atoms' orbitals, made orthogonal by Löwdin's method, and our own script averages over energy, so counts and shares are approximate.", "A shell's centre is the mean energy of the middle 80% of its filled states, over all its element's atoms, and its marks are the means around their 10% and 90% points. Its count includes its share of the bonds, so a formally empty shell has one too.", "Energies are from the Fermi level, and states are counted down to −12 eV, or −17 for Y 4d and Si 3p. A shell may have gaps between its marks, so its centre is a mean and needn't be a level. Weight in a distant band can pull a mark far out, and the centre too.", "Densities of states are of both spins, and are converged to about 5%, except beside narrow peaks and in dips. Those at the Fermi level are averaged over about 0.1 eV, so beside a steep edge they take in its tail.", "The rest of the states lies in shells that aren't named, such as most elements' outer s, or in no orbital, as between the atoms. Most metals' empty p shells aren't projected on, so their neighbours' counts and shares take in part of that weight.", "The d shell of Y is wide enough to take in part of the neighbours' states, so its weight in the filled states and at the Fermi level can be too high."], "structure": {"cell": {"a": 4.139, "b": 10.145, "c": 13.885}, "sites": [["Y", "4c", 0, 0.1282, 0.25], ["Y", "8f", 0, 0.4096, 0.109], ["Ni", "8f", 0, 0.2987, 0.596], ["Si", "4c", 0, 0.8261, 0.25], ["Si", "8f", 0, 0.1207, 0.0381]], "relaxed_in": "r²SCAN", "starting_structure": "a calculated one from the Open Quantum Materials Database"}, "values": {"filled_shells": {"Y 4d": {"electrons_per_atom": 2.2, "centre_eV": -2.56, "lower_mark_eV": -7.1, "upper_mark_eV": -0.5}, "Ni 3d": {"electrons_per_atom": 8.9, "centre_eV": -2.06, "lower_mark_eV": -3.2, "upper_mark_eV": -1.0}, "Si 3p": {"electrons_per_atom": 3.1, "centre_eV": -2.79, "lower_mark_eV": -5.1, "upper_mark_eV": -0.8}}, "states_at_the_fermi_level_per_eV_per_atom": 0.31, "mean_states_per_eV_per_atom_in_ranges_from_the_fermi_level": {"−1.5 to 0 eV": 0.75, "−0.3 to 0 eV": 0.4, "0 to 0.3 eV": 0.31, "0 to 1.5 eV": 0.47}, "shares_at_the_fermi_level_percent": {"Y 4d": 43, "Ni 3d": 27, "Si 3p": 23, "the rest": 8}, "states_at_the_fermi_level_per_eV_per_atom_of_its_element": {"Y 4d": 0.35, "Ni 3d": 0.33, "Si 3p": 0.19}}, "ground_state": {"method": "r²SCAN", "program": "our DFT code", "energy_above_hull_meV_per_atom": 11, "magnetic_order": "none"}, "notes_on_the_results": {"notes": ["Within 1.5 eV of the Fermi level the density of states, per eV and atom and averaged over about 0.1 eV, is highest (1.18) at the lower end of that range. Within 1.5 eV of the Fermi level it is lowest (0.13) at +1.20 eV."]}, "run_times": {"this_property": ["Our DFT code, r²SCAN single point with density of states (16 atoms, 243 k-points, 1,445-point k-mesh for the density of states): 44 s on 16 vCPUs (AMD EPYC)."]}}